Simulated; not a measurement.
{"formula": "Mg4In7Sn", "space_group": "P-1", "property": "Bader charges", "method": {"name": "r²SCAN, with Bader's analysis of the density", "program": "our DFT code", "known_error": "In our tests on over 100 crystals, our DFT code's and VASP's mean charges of an element differed by 0.01 e in the median, and by about 0.3 e at most, in perchlorates, where our DFT code's match a calculation with all the electrons."}, "notes": ["Sites are numbered by element in the order of the structure's list, and are given only where an element's atoms differ by 0.05 e or more.", "A Bader charge is not an oxidation state: in a salt it's usually smaller, and in an alloy it also counts how the atoms share the space.", "Our own script averages the atoms' charges, and gives any maximum of the density on a bond between two like atoms of a non-metal or metalloid to those atoms.", "Electrons between the atoms, as in an electride, count as an atom's unless the density has a maximum there.", "The values leave out spin–orbit coupling.", "The remaining notes are on the crystal's structure and ground state.", "The crystal's structure is within 0.1 Å of space group C2/m."], "structure": {"cell": {"a": 4.458, "b": 5.594, "c": 12.868, "alpha": 81.42, "beta": 80.2, "gamma": 66.47}, "sites": [["Mg", "2i", 0.3379, 0.6568, 0.6678], ["Mg", "2i", 0.3395, 0.4046, 0.9173], ["In", "1a", 0, 0, 0], ["In", "2i", 0.0062, 0.2369, 0.7541], ["In", "2i", 0.3221, 0.1906, 0.1629], ["In", "2i", 0.331, 0.9256, 0.4118], ["Sn", "1g", 0, 0.5, 0.5]], "relaxed_in": "r²SCAN", "starting_structure": "a calculated one from the Alexandria database"}, "values": {"mean_charges_e": {"Mg": 1.39, "In": -0.7, "Sn": -0.68}, "charges_of_unlike_sites_e": {"In1": -0.9, "In2": -0.65, "In3": -0.92, "In4": -0.41}, "mean_basin_volumes_Å3": {"Mg": 8.9, "In": 31.6, "Sn": 32.4}}, "ground_state": {"method": "r²SCAN", "program": "our DFT code", "energy_above_hull_meV_per_atom": 62, "magnetic_order": "none"}, "run_times": {"this_property": ["Our DFT code, r²SCAN single point with Bader charges (12 atoms, 352 k-points): 23 s on 16 vCPUs (AMD EPYC)."]}}